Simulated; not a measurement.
{"formula": "Y4InGaO", "space_group": "Cmcm", "property": "electric field gradients and quadrupole couplings", "method": {"name": "r²SCAN", "program": "dft", "known_error": "In our tests on 74 crystals, 83 quadrupole couplings of various elements lay typically 10% from the measured ones, and within 25% four times in five, though small ones can be far off."}, "notes": ["The gradients are for atoms at rest. Vzz is the tensor's principal value of largest size. A coupling is the size of eQVzz/h, for the isotope's tabulated quadrupole moment Q (Stone, IAEA, INDC(NDS)-0833, 2021). A site's number counts its element's sites in the structure's order.", "Spin–orbit coupling is left out, which can move the gradients at and beside In. In our tests it moved some heavy elements' by next to nothing, and Bi's in Bi₂Se₃ by over half."], "caution": "Some of these results are doubtful; see the notes after them.", "structure": {"cell": {"a": 6.462, "b": 16.218, "c": 6.475}, "sites": [["Y", "4c", 0, 0.0682, 0.25], ["Y", "4c", 0, 0.4162, 0.25], ["Y", "8d", 0.25, 0.25, 0], ["In", "4c", 0, 0.6095, 0.25], ["Ga", "4c", 0, 0.8825, 0.25], ["O", "4c", 0, 0.2619, 0.25]], "relaxed_in": "r²SCAN", "starting_structure": "a calculated one from the Alexandria database"}, "values": {"sites": {"Y1": {"Vzz_1e21_V_per_m2": 3.77, "asymmetry": 0.76}, "Y2": {"Vzz_1e21_V_per_m2": 2.07, "asymmetry": 0.91}, "Y3": {"Vzz_1e21_V_per_m2": -6.4, "asymmetry": 0.46}, "In": {"Vzz_1e21_V_per_m2": -3.63, "asymmetry": 0.46, "isotope": "115In", "quadrupole_coupling_size_MHz": 67.8, "highest_NQR_line_MHz": 11.1}, "Ga": {"Vzz_1e21_V_per_m2": -3.2, "asymmetry": 0.43, "Vzz_axis": "along b (towards a neighbouring Y)", "isotope": "69Ga", "quadrupole_coupling_size_MHz": 13.3, "highest_NQR_line_MHz": 6.83}, "O": {"Vzz_1e21_V_per_m2": 3.41, "asymmetry": 0.01, "isotope": "17O", "quadrupole_coupling_size_MHz": 2.11, "highest_NQR_line_MHz": 0.634}}}, "ground_state": {"method": "r²SCAN", "program": "dft", "energy_above_hull_meV_per_atom": 77, "magnetic_order": "none"}, "notes_on_the_results": {"notes": ["By Löwdin's projections, Ga's p orbital along the axis of Vzz holds 0.98 electrons, and the two across it 0.93 each on average. These counts move charge from anions to cations, so they compare only between sites with like neighbours, and to about 0.03 electron. In our tests an imbalance of under 0.2 electron followed the gradient poorly.", "At Y1, Y2, Y3, In and O, a coarser mesh of k-points may change the gradient by up to a quarter, or by 0.04 × 10²¹ V/m² where it is small.", "Where the asymmetry is near 1, Vzz's sign and axis say little.", "The remaining notes are on the crystal's structure and ground state.", "The ground state's bands, in r²SCAN, touch or overlap only slightly, and that functional can close a real gap."]}, "run_times": {"this_property": ["r²SCAN single point with electric field gradients, 2 runs (14 atoms): 9 s (270 k-points) and 32 s (560 k-points) on 16 vCPUs.", "r²SCAN single point (14 atoms, 270 k-points): 15 s on 16 vCPUs (AMD EPYC).", "Together these used 15 vCPU-minutes."]}}